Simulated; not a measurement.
{"series": "Knocking atoms off bare tetragonal W₂N(001), of the β-Mo₂N type, along the normal", "what_changes": "the kicked atoms", "about": "These values are gathered from the members' own records, and the series may have further members that aren't given here. A pair of members is compared in the methods that have both. The methods disagree on it if two put it in opposite orders, each by more than any stated margin, and it's otherwise too close to tell if one is within that margin. Signs are counted likewise. A percentage is null where the mean size is within the margin. Agreement between methods doesn't show that they're right.", "quantities": [{"quantity": "the frozen removal energy, in eV", "methods_and_checks": ["In VASP, on few k-points. The energy to take the kicked atoms far away with every atom frozen, theirs and the slab's, as single points on the r²SCAN structure. The slab and the free atoms are each neutral, and each the lowest that a few starting spins led to. The other methods start from r²SCAN's electronic states, and only rVV10 has long-range dispersion. Nothing relaxes, so it's more than a desorption energy. It can't be measured."], "members": [{"member": "N from atom 80, with 5 bonds to W", "r²SCAN": 8.16, "r²SCAN+rVV10": 8.29, "PBEsol": 9.08, "RPBE": 7.86}, {"member": "W from atom 72, with 2 bonds to N", "r²SCAN": 9.3, "r²SCAN+rVV10": 9.71, "PBEsol": 10.8, "RPBE": 8.74}], "agreement": {"margin": 0.1, "all methods": {"on_each_member's_sign": {"agree": 2, "disagree": 0}, "on_each_pair's_order": {"agree": 1, "disagree": 0}}, "r²SCAN+rVV10 against r²SCAN": {"on_each_member's_sign": {"agree": 2, "disagree": 0}, "on_each_pair's_order": {"agree": 1, "disagree": 0}, "mean_difference": 0.27, "mean_absolute_difference_as_percent_of_the_mean_size": 3.1, "mean_absolute_difference_in_changes_between_members_as_percent_of_their_mean_size": 24.6}, "PBEsol against r²SCAN": {"on_each_member's_sign": {"agree": 2, "disagree": 0}, "on_each_pair's_order": {"agree": 1, "disagree": 0}, "mean_difference": 1.21, "mean_absolute_difference_as_percent_of_the_mean_size": 13.9, "mean_absolute_difference_in_changes_between_members_as_percent_of_their_mean_size": 50.9}, "RPBE against r²SCAN": {"on_each_member's_sign": {"agree": 2, "disagree": 0}, "on_each_pair's_order": {"agree": 1, "disagree": 0}, "mean_difference": -0.43, "mean_absolute_difference_as_percent_of_the_mean_size": 4.9, "mean_absolute_difference_in_changes_between_members_as_percent_of_their_mean_size": 22.8}}}]}